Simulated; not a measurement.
{"formula": "CaZnPb", "space_group": "P6_3mc", "property": "electric field gradients and quadrupole couplings", "method": {"name": "r²SCAN", "program": "dft", "known_error": "In our tests on 74 crystals, 83 quadrupole couplings of various elements lay typically 10% from the measured ones, and within 25% four times in five, though small ones can be far off."}, "notes": ["The gradients are for atoms at rest. Vzz is the tensor's principal value of largest size. A coupling is the size of eQVzz/h, for the isotope's tabulated quadrupole moment Q (Stone, IAEA, INDC(NDS)-0833, 2021).", "Spin–orbit coupling is left out, which can move the gradients at and beside Pb. In our tests it moved some heavy elements' by next to nothing, and Bi's in Bi₂Se₃ by over half.", "We haven't compared a gradient at Pb with measurement, so the known error doesn't cover it."], "caution": "Some of these results are doubtful; see the notes after them.", "values": {"sites": {"Ca": {"Vzz_1e21_V_per_m2": 0.14, "asymmetry": 0.0, "isotope": "43Ca", "quadrupole_coupling_size_MHz": 0.142, "highest_NQR_line_MHz": 0.03}, "Zn": {"Vzz_1e21_V_per_m2": 2.37, "asymmetry": 0.0, "Vzz_axis": "along c (towards a neighbouring Pb)", "isotope": "67Zn", "quadrupole_coupling_size_MHz": 6.99, "highest_NQR_line_MHz": 2.1}, "Pb": {"Vzz_1e21_V_per_m2": 8.47, "asymmetry": 0.0}}}, "structure": {"cell": {"a": 4.726, "c": 7.691}, "sites": [["Ca", "2a", 0, 0, 0], ["Zn", "2b", "1/3", "2/3", 0.1861], ["Pb", "2b", "1/3", "2/3", 0.7822]], "relaxed_in": "r²SCAN", "starting_structure": "a calculated one from the Materials Cloud three-dimensional crystals database, as copied in the data set Massive Atomic Diversity"}, "ground_state": {"method": "r²SCAN", "program": "dft", "energy_above_hull_meV_per_atom": 0, "magnetic_order": "none"}, "notes_on_the_results": {"notes": ["At Ca and Pb, a coarser mesh of k-points may change the gradient by up to a quarter, or by 0.04 × 10²¹ V/m² where it is small.", "The remaining notes are on the crystal's structure and ground state.", "Learned potentials relaxed some other structures of this formula and put them higher, and DFT didn't calculate them, so one may still be lower.", "Spin–orbit coupling takes the ground state's density of states at the Fermi level from 0.10 to 0.13 per eV per atom."]}, "run_times": {"this_property": ["r²SCAN single point with electric field gradients, 2 runs (6 atoms): 25 s (1,764 k-points) and 42 s (3,179 k-points) on 4 vCPUs (AMD EPYC)."]}}